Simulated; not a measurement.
{"material": "amorphous Ta₀.₇Dy₀.₃O₂.₂ on 4H-SiC", "family": "amorphous insulators on GaN and silicon carbide", "design": {"channel": "4H-SiC", "host": "Ta", "guest": "Dy", "share": 0.3, "nitrogen": 0}, "what": "one periodic stack of amorphous Ta₀.₇Dy₀.₃O₂.₂ and 4H-SiC(0001), with two interfaces", "formula": "Dy9Ta21C120H24O78Si120", "method": "Quenched from the melt with the learned potential PET-MAD, and partly relaxed in r²SCAN (our DFT code) with the channel's inner planes held. The barriers use this stack's line-up, HSE06 edges for the channel, and dielectric-dependent PBE0 edges for the vibrating glass. The channel is two mirrored halves, whose backs are capped with hydrogen and face each other across a gap.", "check_against_measurements": {"summary": "Barriers for holes were compared with 18 photoemission values from three groups, mostly of simple oxides on GaN. A change of insulator within one group's values was 0.63 eV off, against 1.03 eV for predicting no change, but among the metal oxides alone it was hardly better than predicting no change. Barriers for electrons failed the same check (1.6 eV off, no better than no change), and oxynitrides, the interface's own dipole and the other properties are unchecked.", "properties": {"barrier for holes": {"bar": "missed, with an error in a change of 0.63 eV, where 0.5 was allowed and predicting no change gives 1.03", "least_change_taken_as_resolved": "0.65 eV"}}, "failed": {"barrier for electrons": "an error in a change of 1.63 eV, against a bar of 0.50 and 1.60 for predicting no change"}}, "known_limit": "Against 12 measured cases on GaN and SiC, ten of this method's conduction edges were within about 0.8 eV, as often high as low. MgO's was about 3 eV too low, and that of an oxide of Al and Ti 1.5 eV too high. So a change in the barrier for electrons between insulators was no better than predicting none. Where our DFT code holds a lanthanide's 4f shell in the core, it uses pslibrary's PAW files with an added f projector. That projector was set by agreement with VASP, so a repeat in VASP isn't wholly independent.", "caveats": ["The learned potential treated Dy as Y. DFT has Dy with its 4f shell in the core, so the edges leave out any 4f levels.", "By our own rule, a cell is partly crystallised if its cations' strongest Bragg peak is over half a perfect crystal's. Glassy ones have 0.15 to 0.4 of it, and some lie between.", "The hybrid's gaps of these glasses can miss those of real films by about 2 eV either way. Silica's is 9.9 eV against a measured 8.9 (Afanas'ev and Stesmans, 2000), and MgO's barriers on GaN are 2.3 eV for holes and 0.1 for electrons, against a measured 1.2 and 2.8 (Supardan and colleagues, 2019)."], "quench_ps": 13.8, "partly_crystallised": false, "strongest_bragg_peak_of_the_cations": 0.361, "barriers_ev": {"electrons": 0.721, "holes": 1.978}, "r2scan_gap_at_one_k_point_ev": 2.618, "largest_force_left_ev_angstrom": 0.089, "structure_from_learned_potential": {"lattice_angstrom": [[9.228, 5.328, 0.0], [-9.228, 5.328, 0.0], [0.0, 0.0, 46.24]], "sites_fractional": [["Si", 0.996, 0.4988, 0.5928], ["Si", 0.1653, 0.8323, 0.5921], ["Si", 0.0012, 0.9972, 0.5936], ["Si", 0.1637, 0.3327, 0.594], ["Si", 0.3311, 0.6683, 0.5913], ["Si", 0.3328, 0.1687, 0.5914], ["Si", 0.5034, 0.504, 0.5912], ["Si", 0.6655, 0.8354, 0.5934], ["Si", 0.4967, 0.0042, 0.5934], ["Si", 0.6635, 0.3335, 0.5911], ["Si", 0.832, 0.6683, 0.592], ["Si", 0.8304, 0.1694, 0.5947], ["C", 0.1626, 0.6651, 0.5787], ["C", 0.3307, 0.0001, 0.5789], ["C", 0.1647, 0.1674, 0.5798], ["C", 0.3319, 0.4995, 0.5799], ["C", 0.4988, 0.837, 0.5795], ["C", 0.4987, 0.3348, 0.578], ["C", 0.6677, 0.6708, 0.5783], ["C", 0.8351, 0.0033, 0.5808], ["C", 0.6649, 0.1667, 0.579], ["C", 0.8312, 0.5005, 0.5789], ["C", 0.9997, 0.8326, 0.5786], ["C", 0.9982, 0.3333, 0.5799], ["Si", 0.1655, 0.6662, 0.538], ["Si", 0.3329, 0.9997, 0.5381], ["Si", 0.1658, 0.1667, 0.5385], ["Si", 0.3327, 0.4995, 0.5384], ["Si", 0.5001, 0.8345, 0.5385], ["Si", 0.4999, 0.3336, 0.5376], ["Si", 0.6671, 0.6678, 0.5379], ["Si", 0.8338, 0.0009, 0.5391], ["Si", 0.6665, 0.1662, 0.5383], ["Si", 0.8332, 0.5002, 0.5381], ["Si", 0.9998, 0.8332, 0.5381], ["Si", 0.9995, 0.333, 0.5387], ["C", 0.1667, 0.5, 0.5247], ["C", 0.3333, 0.8333, 0.5247], ["C", 0.1667, 1.0, 0.5247], ["C", 0.3333, 0.3333, 0.5247], ["C", 0.5, 0.6667, 0.5247], ["C", 0.5, 0.1667, 0.5247], ["C", 0.6667, 0.5, 0.5247], ["C", 0.8333, 0.8333, 0.5247], ["C", 0.6667, 1.0, 0.5247], ["C", 0.8333, 0.3333, 0.5247], ["C", 0.0, 0.6667, 0.5247], ["C", 0.0, 0.1667, 0.5247], ["Si", 0.1667, 0.5, 0.4837], ["Si", 0.3333, 0.8333, 0.4837], ["Si", 0.1667, 1.0, 0.4837], ["Si", 0.3333, 0.3333, 0.4837], ["Si", 0.5, 0.6667, 0.4837], ["Si", 0.5, 0.1667, 0.4837], ["Si", 0.6667, 0.5, 0.4837], ["Si", 0.8333, 0.8333, 0.4837], ["Si", 0.6667, 1.0, 0.4837], ["Si", 0.8333, 0.3333, 0.4837], ["Si", 0.0, 0.6667, 0.4837], ["Si", 0.0, 0.1667, 0.4837], ["C", 0.1667, 0.6667, 0.4701], ["C", 0.3333, 0.0, 0.4701], ["C", 0.1667, 0.1667, 0.4701], ["C", 0.3333, 0.5, 0.4701], ["C", 0.5, 0.8333, 0.4701], ["C", 0.5, 0.3333, 0.4701], ["C", 0.6667, 0.6667, 0.4701], ["C", 0.8333, 0.0, 0.4701], ["C", 0.6667, 0.1667, 0.4701], ["C", 0.8333, 0.5, 0.4701], ["C", 0.0, 0.8333, 0.4701], ["C", 0.0, 0.3333, 0.4701], ["Si", 0.1667, 0.6667, 0.4293], ["Si", 0.3333, 0.0, 0.4293], ["Si", 0.1667, 0.1667, 0.4293], ["Si", 0.3333, 0.5, 0.4293], ["Si", 0.5, 0.8333, 0.4293], ["Si", 0.5, 0.3333, 0.4293], ["Si", 0.6667, 0.6667, 0.4293], ["Si", 0.8333, 0.0, 0.4293], ["Si", 0.6667, 0.1667, 0.4293], ["Si", 0.8333, 0.5, 0.4293], ["Si", 0.0, 0.8333, 0.4293], ["Si", 0.0, 0.3333, 0.4293], ["C", 1.0, 0.5, 0.4158], ["C", 0.1667, 0.8333, 0.4158], ["C", 0.0, 0.0, 0.4158], ["C", 0.1667, 0.3333, 0.4158], ["C", 0.3333, 0.6667, 0.4158], ["C", 0.3333, 0.1667, 0.4158], ["C", 0.5, 0.5, 0.4158], ["C", 0.6667, 0.8333, 0.4158], ["C", 0.5, 1.0, 0.4158], ["C", 0.6667, 0.3333, 0.4158], ["C", 0.8333, 0.6667, 0.4158], ["C", 0.8333, 0.1667, 0.4158], ["Si", 1.0, 0.5, 0.3748], ["Si", 0.1667, 0.8333, 0.3748], ["Si", 0.0, 0.0, 0.3748], ["Si", 0.1667, 0.3333, 0.3748], ["Si", 0.3333, 0.6667, 0.3748], ["Si", 0.3333, 0.1667, 0.3748], ["Si", 0.5, 0.5, 0.3748], ["Si", 0.6667, 0.8333, 0.3748], ["Si", 0.5, 1.0, 0.3748], ["Si", 0.6667, 0.3333, 0.3748], ["Si", 0.8333, 0.6667, 0.3748], ["Si", 0.8333, 0.1667, 0.3748], ["C", 0.1667, 0.6667, 0.3612], ["C", 0.3333, 0.0, 0.3612], ["C", 0.1667, 0.1667, 0.3612], ["C", 0.3333, 0.5, 0.3612], ["C", 0.5, 0.8333, 0.3612], ["C", 0.5, 0.3333, 0.3612], ["C", 0.6667, 0.6667, 0.3612], ["C", 0.8333, 0.0, 0.3612], ["C", 0.6667, 0.1667, 0.3612], ["C", 0.8333, 0.5, 0.3612], ["C", 0.0, 0.8333, 0.3612], ["C", 0.0, 0.3333, 0.3612], ["H", 0.1667, 0.6667, 0.3381], ["H", 0.3333, 0.0, 0.3381], ["H", 0.1667, 0.1667, 0.3381], ["H", 0.3333, 0.5, 0.3381], ["H", 0.5, 0.8333, 0.3381], ["H", 0.5, 0.3333, 0.3381], ["H", 0.6667, 0.6667, 0.3381], ["H", 0.8333, 0.0, 0.3381], ["H", 0.6667, 0.1667, 0.3381], ["H", 0.8333, 0.5, 0.3381], ["H", 0.0, 0.8333, 0.3381], ["H", 0.0, 0.3333, 0.3381], ["Si", 0.0009, 0.5071, 0.0004], ["Si", 0.1712, 0.8431, 0.9983], ["Si", 0.9995, 0.0066, 0.9994], ["Si", 0.1662, 0.3361, 0.9998], ["Si", 0.3336, 0.6696, 0.9988], ["Si", 0.3338, 0.1717, 0.0019], ["Si", 0.5018, 0.5035, 0.0007], ["Si", 0.667, 0.8357, 0.9999], ["Si", 0.499, 0.0068, 0.998], ["Si", 0.6702, 0.3365, 0.0002], ["Si", 0.8319, 0.6689, 0.9998], ["Si", 0.8313, 0.169, 0.9994], ["C", 0.168, 0.6735, 0.0129], ["C", 0.3344, 0.004, 0.0138], ["C", 0.1654, 0.1702, 0.0141], ["C", 0.3334, 0.5021, 0.0131], ["C", 0.5007, 0.8386, 0.0121], ["C", 0.5033, 0.3376, 0.0137], ["C", 0.668, 0.6704, 0.014], ["C", 0.8327, 0.0027, 0.0133], ["C", 0.6656, 0.1688, 0.0134], ["C", 0.834, 0.5046, 0.014], ["C", 0.0005, 0.8377, 0.0116], ["C", 0.9998, 0.3378, 0.0128], ["Si", 0.1671, 0.6683, 0.054], ["Si", 0.3337, 0.0, 0.0544], ["Si", 0.166, 0.1671, 0.0546], ["Si", 0.3331, 0.5003, 0.0542], ["Si", 0.5002, 0.8347, 0.0537], ["Si", 0.5009, 0.3341, 0.0546], ["Si", 0.6671, 0.6674, 0.0546], ["Si", 0.8331, 0.0003, 0.0542], ["Si", 0.6661, 0.1666, 0.0542], ["Si", 0.8334, 0.5008, 0.0546], ["Si", 0.0002, 0.8341, 0.0537], ["Si", 1.0, 0.3341, 0.0541], ["C", 0.1667, 0.5, 0.0679], ["C", 0.3333, 0.8333, 0.0679], ["C", 0.1667, 1.0, 0.0679], ["C", 0.3333, 0.3333, 0.0679], ["C", 0.5, 0.6667, 0.0679], ["C", 0.5, 0.1667, 0.0679], ["C", 0.6667, 0.5, 0.0679], ["C", 0.8333, 0.8333, 0.0679], ["C", 0.6667, 1.0, 0.0679], ["C", 0.8333, 0.3333, 0.0679], ["C", 0.0, 0.6667, 0.0679], ["C", 0.0, 0.1667, 0.0679], ["Si", 0.1667, 0.5, 0.1089], ["Si", 0.3333, 0.8333, 0.1089], ["Si", 0.1667, 1.0, 0.1089], ["Si", 0.3333, 0.3333, 0.1089], ["Si", 0.5, 0.6667, 0.1089], ["Si", 0.5, 0.1667, 0.1089], ["Si", 0.6667, 0.5, 0.1089], ["Si", 0.8333, 0.8333, 0.1089], ["Si", 0.6667, 1.0, 0.1089], ["Si", 0.8333, 0.3333, 0.1089], ["Si", 0.0, 0.6667, 0.1089], ["Si", 0.0, 0.1667, 0.1089], ["C", 0.1667, 0.6667, 0.1225], ["C", 0.3333, 0.0, 0.1225], ["C", 0.1667, 0.1667, 0.1225], ["C", 0.3333, 0.5, 0.1225], ["C", 0.5, 0.8333, 0.1225], ["C", 0.5, 0.3333, 0.1225], ["C", 0.6667, 0.6667, 0.1225], ["C", 0.8333, 0.0, 0.1225], ["C", 0.6667, 0.1667, 0.1225], ["C", 0.8333, 0.5, 0.1225], ["C", 0.0, 0.8333, 0.1225], ["C", 0.0, 0.3333, 0.1225], ["Si", 0.1667, 0.6667, 0.1634], ["Si", 0.3333, 0.0, 0.1634], ["Si", 0.1667, 0.1667, 0.1634], ["Si", 0.3333, 0.5, 0.1634], ["Si", 0.5, 0.8333, 0.1634], ["Si", 0.5, 0.3333, 0.1634], ["Si", 0.6667, 0.6667, 0.1634], ["Si", 0.8333, 0.0, 0.1634], ["Si", 0.6667, 0.1667, 0.1634], ["Si", 0.8333, 0.5, 0.1634], ["Si", 0.0, 0.8333, 0.1634], ["Si", 0.0, 0.3333, 0.1634], ["C", 1.0, 0.5, 0.1769], ["C", 0.1667, 0.8333, 0.1769], ["C", 0.0, 0.0, 0.1769], ["C", 0.1667, 0.3333, 0.1769], ["C", 0.3333, 0.6667, 0.1769], ["C", 0.3333, 0.1667, 0.1769], ["C", 0.5, 0.5, 0.1769], ["C", 0.6667, 0.8333, 0.1769], ["C", 0.5, 1.0, 0.1769], ["C", 0.6667, 0.3333, 0.1769], ["C", 0.8333, 0.6667, 0.1769], ["C", 0.8333, 0.1667, 0.1769], ["Si", 1.0, 0.5, 0.2178], ["Si", 0.1667, 0.8333, 0.2178], ["Si", 0.0, 0.0, 0.2178], ["Si", 0.1667, 0.3333, 0.2178], ["Si", 0.3333, 0.6667, 0.2178], ["Si", 0.3333, 0.1667, 0.2178], ["Si", 0.5, 0.5, 0.2178], ["Si", 0.6667, 0.8333, 0.2178], ["Si", 0.5, 1.0, 0.2178], ["Si", 0.6667, 0.3333, 0.2178], ["Si", 0.8333, 0.6667, 0.2178], ["Si", 0.8333, 0.1667, 0.2178], ["C", 0.1667, 0.6667, 0.2314], ["C", 0.3333, 0.0, 0.2314], ["C", 0.1667, 0.1667, 0.2314], ["C", 0.3333, 0.5, 0.2314], ["C", 0.5, 0.8333, 0.2314], ["C", 0.5, 0.3333, 0.2314], ["C", 0.6667, 0.6667, 0.2314], ["C", 0.8333, 0.0, 0.2314], ["C", 0.6667, 0.1667, 0.2314], ["C", 0.8333, 0.5, 0.2314], ["C", 0.0, 0.8333, 0.2314], ["C", 0.0, 0.3333, 0.2314], ["H", 0.1667, 0.6667, 0.2546], ["H", 0.3333, 0.0, 0.2546], ["H", 0.1667, 0.1667, 0.2546], ["H", 0.3333, 0.5, 0.2546], ["H", 0.5, 0.8333, 0.2546], ["H", 0.5, 0.3333, 0.2546], ["H", 0.6667, 0.6667, 0.2546], ["H", 0.8333, 0.0, 0.2546], ["H", 0.6667, 0.1667, 0.2546], ["H", 0.8333, 0.5, 0.2546], ["H", 0.0, 0.8333, 0.2546], ["H", 0.0, 0.3333, 0.2546], ["O", 0.1563, 0.3229, 0.964], ["O", 0.4287, 0.7379, 0.7483], ["Ta", 0.4045, 0.2865, 0.7143], ["O", 0.7305, 0.8127, 0.9068], ["Ta", 0.6045, 0.2276, 0.7673], ["O", 0.7295, 0.9559, 0.7022], ["O", 0.6932, 0.3465, 0.9647], ["O", 0.2045, 0.5428, 0.6784], ["O", 0.273, 0.35, 0.6913], ["O", 0.0133, 0.0074, 0.7905], ["O", 0.2283, 0.6027, 0.889], ["Ta", 0.2362, 0.712, 0.6593], ["O", 0.6162, 0.1276, 0.8005], ["O", 0.5799, 0.3718, 0.7825], ["Ta", 0.8774, 0.655, 0.8411], ["O", 0.5509, 0.2616, 0.727], ["O", 0.8334, 0.6727, 0.6276], ["O", 0.9487, 0.0414, 0.7402], ["O", 0.5271, 0.5156, 0.6259], ["Ta", 0.3458, 0.5018, 0.8849], ["O", 0.0006, 0.026, 0.9638], ["O", 0.9801, 0.4878, 0.6286], ["Dy", 0.3833, 0.5929, 0.712], ["O", 0.6522, 0.1874, 0.6727], ["O", 0.9443, 0.2049, 0.7931], ["O", 0.3466, 0.174, 0.6265], ["Ta", 0.475, 0.1797, 0.656], ["O", 0.4621, 0.4117, 0.8769], ["O", 0.9445, 0.3495, 0.6841], ["Ta", 0.5942, 0.348, 0.8863], ["O", 0.2377, 0.4515, 0.8478], ["Dy", 0.704, 0.1548, 0.842], ["Ta", 0.6842, 0.8484, 0.8695], ["Dy", 0.2636, 0.6933, 0.8403], ["O", 0.1803, 0.089, 0.9179], ["O", 0.7082, 0.0009, 0.7645], ["Ta", 0.0895, 0.3619, 0.817], ["O", 0.4946, 0.7033, 0.862], ["Ta", 0.0772, 0.1759, 0.9352], ["O", 0.5174, 0.3671, 0.6731], ["Ta", 0.6334, 0.6646, 0.9379], ["O", 0.7628, 0.9814, 0.833], ["Ta", 0.8226, 0.3639, 0.6562], ["O", 0.9874, 0.5819, 0.9126], ["O", 0.2235, 0.3193, 0.7961], ["Dy", 0.6358, 0.9648, 0.6605], ["O", 0.6914, 0.7764, 0.7905], ["O", 0.4918, 0.022, 0.6291], ["O", 0.2614, 0.1768, 0.743], ["O", 0.6588, 0.3324, 0.6267], ["Ta", 0.8312, 0.4991, 0.9389], ["Dy", 0.0022, 0.3935, 0.8916], ["O", 0.48, 0.4727, 0.732], ["O", 0.194, 0.3503, 0.9058], ["Ta", 0.823, 0.9716, 0.7942], ["O", 0.9857, 0.1386, 0.682], ["O", 0.788, 0.3041, 0.7525], ["O", 0.9398, 0.3159, 0.8476], ["O", 0.4935, 0.0222, 0.9623], ["O", 0.6675, 0.8195, 0.9641], ["O", 0.8192, 0.1823, 0.6301], ["Ta", 0.0028, 0.8322, 0.6564], ["O", 0.0752, 0.7194, 0.6753], ["O", 0.8157, 0.7848, 0.8533], ["O", 0.9936, 0.5226, 0.9647], ["O", 0.5438, 0.6358, 0.6795], ["O", 0.3257, 0.9114, 0.9114], ["Ta", 0.6474, 0.5724, 0.6591], ["O", 0.3175, 0.673, 0.6261], ["O", 0.3308, 0.1729, 0.9671], ["O", 0.8182, 0.6552, 0.9631], ["O", 0.4178, 0.8325, 0.809], ["Dy", 0.6768, 0.5933, 0.7679], ["O", 0.4026, 0.8322, 0.6784], ["O", 0.6615, 0.838, 0.628], ["O", 0.6908, 0.5329, 0.9172], ["Dy", 0.6791, 0.1074, 0.9293], ["O", 0.095, 0.3177, 0.7412], ["Dy", 0.2114, 0.7036, 0.9321], ["O", 0.1614, 0.823, 0.628], ["O", 0.0153, 0.9766, 0.6285], ["O", 0.7705, 0.33, 0.9096], ["O", 0.1884, 0.8655, 0.9625], ["O", 0.3275, 0.6656, 0.9643], ["Ta", 0.872, 0.9015, 0.7098], ["O", 0.4633, 0.6099, 0.9173], ["O", 0.9266, 0.1719, 0.9136], ["O", 0.0532, 0.9448, 0.6897], ["Ta", 0.4996, 0.8957, 0.7726], ["O", 0.7852, 0.5001, 0.672], ["O", 0.0713, 0.7149, 0.8461], ["Ta", 0.1117, 0.3194, 0.6702], ["O", 0.8365, 0.6234, 0.803], ["O", 0.8243, 0.1623, 0.9647], ["Dy", 0.8663, 0.1935, 0.7263], ["O", 0.7626, 0.4796, 0.8614], ["O", 0.7976, 0.7391, 0.7319], ["Ta", 0.1208, 0.1916, 0.7652], ["O", 0.4932, 0.2062, 0.9173], ["O", 0.1542, 0.326, 0.6299], ["O", 0.1288, 0.5378, 0.8051], ["O", 0.6617, 0.0072, 0.8822], ["O", 0.5481, 0.2028, 0.861], ["O", 0.3488, 0.1067, 0.6856], ["Ta", 0.3239, 0.0522, 0.9349], ["O", 0.5185, 0.5173, 0.9657], ["O", 0.4505, 0.0216, 0.7557], ["O", 0.8122, 0.7676, 0.673]]}, "structure_after_r2scan": {"lattice_angstrom": [[9.228, 5.328, 0.0], [-9.228, 5.328, 0.0], [0.0, 0.0, 46.24]], "sites_fractional": [["Si", 0.9971, 0.4972, 0.5929], ["Si", 0.1662, 0.8308, 0.5921], ["Si", 0.0018, 0.9955, 0.5938], ["Si", 0.1641, 0.3303, 0.5942], ["Si", 0.3316, 0.6665, 0.5916], ["Si", 0.3332, 0.1673, 0.5913], ["Si", 0.5038, 0.5021, 0.5915], ["Si", 0.666, 0.8336, 0.5936], ["Si", 0.4972, 0.0021, 0.593], ["Si", 0.664, 0.3319, 0.5912], ["Si", 0.8324, 0.6662, 0.5919], ["Si", 0.8311, 0.1677, 0.5946], ["C", 0.1636, 0.6637, 0.5788], ["C", 0.3311, 0.9989, 0.5789], ["C", 0.1651, 0.1657, 0.5799], ["C", 0.3324, 0.4979, 0.5802], ["C", 0.4991, 0.835, 0.5796], ["C", 0.4993, 0.3337, 0.5781], ["C", 0.6678, 0.669, 0.5785], ["C", 0.8354, 0.0016, 0.581], ["C", 0.6654, 0.1655, 0.579], ["C", 0.832, 0.4989, 0.5791], ["C", 0.0001, 0.8309, 0.5788], ["C", 0.9992, 0.332, 0.58], ["Si", 0.1655, 0.6659, 0.5381], ["Si", 0.3329, 0.9995, 0.5381], ["Si", 0.1659, 0.1664, 0.5386], ["Si", 0.3328, 0.4991, 0.5386], ["Si", 0.5001, 0.8341, 0.5385], ["Si", 0.5, 0.3334, 0.5377], ["Si", 0.6671, 0.6675, 0.5381], ["Si", 0.834, 0.0006, 0.5392], ["Si", 0.6665, 0.166, 0.5383], ["Si", 0.8332, 0.4998, 0.5381], ["Si", 0.9999, 0.8329, 0.5381], ["Si", 0.9998, 0.3327, 0.5388], ["C", 0.1667, 0.5, 0.5247], ["C", 0.3333, 0.8333, 0.5247], ["C", 0.1667, 1.0, 0.5247], ["C", 0.3333, 0.3333, 0.5247], ["C", 0.5, 0.6667, 0.5247], ["C", 0.5, 0.1667, 0.5247], ["C", 0.6667, 0.5, 0.5247], ["C", 0.8333, 0.8333, 0.5247], ["C", 0.6667, 1.0, 0.5247], ["C", 0.8333, 0.3333, 0.5247], ["C", 0.0, 0.6667, 0.5247], ["C", 0.0, 0.1667, 0.5247], ["Si", 0.1667, 0.5, 0.4837], ["Si", 0.3333, 0.8333, 0.4837], ["Si", 0.1667, 1.0, 0.4837], ["Si", 0.3333, 0.3333, 0.4837], ["Si", 0.5, 0.6667, 0.4837], ["Si", 0.5, 0.1667, 0.4837], ["Si", 0.6667, 0.5, 0.4837], ["Si", 0.8333, 0.8333, 0.4837], ["Si", 0.6667, 1.0, 0.4837], ["Si", 0.8333, 0.3333, 0.4837], ["Si", 0.0, 0.6667, 0.4837], ["Si", 0.0, 0.1667, 0.4837], ["C", 0.1667, 0.6667, 0.4701], ["C", 0.3333, 0.0, 0.4701], ["C", 0.1667, 0.1667, 0.4701], ["C", 0.3333, 0.5, 0.4701], ["C", 0.5, 0.8333, 0.4701], ["C", 0.5, 0.3333, 0.4701], ["C", 0.6667, 0.6667, 0.4701], ["C", 0.8333, 0.0, 0.4701], ["C", 0.6667, 0.1667, 0.4701], ["C", 0.8333, 0.5, 0.4701], ["C", 0.0, 0.8333, 0.4701], ["C", 0.0, 0.3333, 0.4701], ["Si", 0.1667, 0.6667, 0.4293], ["Si", 0.3333, 0.0, 0.4293], ["Si", 0.1667, 0.1667, 0.4293], ["Si", 0.3333, 0.5, 0.4293], ["Si", 0.5, 0.8333, 0.4293], ["Si", 0.5, 0.3333, 0.4293], ["Si", 0.6667, 0.6667, 0.4293], ["Si", 0.8333, 0.0, 0.4293], ["Si", 0.6667, 0.1667, 0.4293], ["Si", 0.8333, 0.5, 0.4293], ["Si", 0.0, 0.8333, 0.4293], ["Si", 0.0, 0.3333, 0.4293], ["C", 1.0, 0.5, 0.4158], ["C", 0.1667, 0.8333, 0.4158], ["C", 0.0, 0.0, 0.4158], ["C", 0.1667, 0.3333, 0.4158], ["C", 0.3333, 0.6667, 0.4158], ["C", 0.3333, 0.1667, 0.4158], ["C", 0.5, 0.5, 0.4158], ["C", 0.6667, 0.8333, 0.4158], ["C", 0.5, 1.0, 0.4158], ["C", 0.6667, 0.3333, 0.4158], ["C", 0.8333, 0.6667, 0.4158], ["C", 0.8333, 0.1667, 0.4158], ["Si", 1.0, 0.5, 0.3748], ["Si", 0.1667, 0.8333, 0.3748], ["Si", 0.0, 0.0, 0.3748], ["Si", 0.1667, 0.3333, 0.3748], ["Si", 0.3333, 0.6667, 0.3748], ["Si", 0.3333, 0.1667, 0.3748], ["Si", 0.5, 0.5, 0.3748], ["Si", 0.6667, 0.8333, 0.3748], ["Si", 0.5, 1.0, 0.3748], ["Si", 0.6667, 0.3333, 0.3748], ["Si", 0.8333, 0.6667, 0.3748], ["Si", 0.8333, 0.1667, 0.3748], ["C", 0.1667, 0.6667, 0.3612], ["C", 0.3333, 0.0, 0.3612], ["C", 0.1667, 0.1667, 0.3612], ["C", 0.3333, 0.5, 0.3612], ["C", 0.5, 0.8333, 0.3612], ["C", 0.5, 0.3333, 0.3612], ["C", 0.6667, 0.6667, 0.3612], ["C", 0.8333, 0.0, 0.3612], ["C", 0.6667, 0.1667, 0.3612], ["C", 0.8333, 0.5, 0.3612], ["C", 0.0, 0.8333, 0.3612], ["C", 0.0, 0.3333, 0.3612], ["H", 0.1667, 0.6667, 0.3381], ["H", 0.3333, 0.0, 0.3381], ["H", 0.1667, 0.1667, 0.3381], ["H", 0.3333, 0.5, 0.3381], ["H", 0.5, 0.8333, 0.3381], ["H", 0.5, 0.3333, 0.3381], ["H", 0.6667, 0.6667, 0.3381], ["H", 0.8333, 0.0, 0.3381], ["H", 0.6667, 0.1667, 0.3381], ["H", 0.8333, 0.5, 0.3381], ["H", 0.0, 0.8333, 0.3381], ["H", 0.0, 0.3333, 0.3381], ["Si", 0.0011, 0.5031, 0.0009], ["Si", 0.1715, 0.838, 0.9986], ["Si", 0.9993, 0.002, 1.0], ["Si", 0.1658, 0.3315, 0.9997], ["Si", 0.3341, 0.6657, 0.9991], ["Si", 0.3329, 0.1673, 0.0015], ["Si", 0.5013, 0.4994, 0.0008], ["Si", 0.6671, 0.8313, 0.9997], ["Si", 0.4997, 0.0036, 0.9987], ["Si", 0.6698, 0.3328, 0.0009], ["Si", 0.8323, 0.6646, 0.9999], ["Si", 0.83, 0.1649, 0.9997], ["C", 0.1686, 0.6697, 0.0131], ["C", 0.3341, 0.0009, 0.0139], ["C", 0.1657, 0.1667, 0.0141], ["C", 0.333, 0.4983, 0.0131], ["C", 0.5013, 0.8353, 0.0121], ["C", 0.502, 0.3334, 0.0136], ["C", 0.6681, 0.6668, 0.014], ["C", 0.8323, 0.9988, 0.0133], ["C", 0.6657, 0.1659, 0.014], ["C", 0.8341, 0.5014, 0.0143], ["C", 0.0006, 0.8335, 0.0117], ["C", 0.9997, 0.3339, 0.0127], ["Si", 0.1673, 0.6677, 0.0541], ["Si", 0.3335, 0.9996, 0.0544], ["Si", 0.1661, 0.1666, 0.0546], ["Si", 0.3329, 0.4994, 0.0541], ["Si", 0.5004, 0.8341, 0.0537], ["Si", 0.5005, 0.3332, 0.0545], ["Si", 0.6672, 0.6669, 0.0546], ["Si", 0.8328, 0.9995, 0.0542], ["Si", 0.6661, 0.166, 0.0544], ["Si", 0.8333, 0.5004, 0.0547], ["Si", 0.0001, 0.8331, 0.0538], ["Si", 0.9999, 0.3334, 0.054], ["C", 0.1667, 0.5, 0.0679], ["C", 0.3333, 0.8333, 0.0679], ["C", 0.1667, 1.0, 0.0679], ["C", 0.3333, 0.3333, 0.0679], ["C", 0.5, 0.6667, 0.0679], ["C", 0.5, 0.1667, 0.0679], ["C", 0.6667, 0.5, 0.0679], ["C", 0.8333, 0.8333, 0.0679], ["C", 0.6667, 1.0, 0.0679], ["C", 0.8333, 0.3333, 0.0679], ["C", 0.0, 0.6667, 0.0679], ["C", 0.0, 0.1667, 0.0679], ["Si", 0.1667, 0.5, 0.1089], ["Si", 0.3333, 0.8333, 0.1089], ["Si", 0.1667, 1.0, 0.1089], ["Si", 0.3333, 0.3333, 0.1089], ["Si", 0.5, 0.6667, 0.1089], ["Si", 0.5, 0.1667, 0.1089], ["Si", 0.6667, 0.5, 0.1089], ["Si", 0.8333, 0.8333, 0.1089], ["Si", 0.6667, 1.0, 0.1089], ["Si", 0.8333, 0.3333, 0.1089], ["Si", 0.0, 0.6667, 0.1089], ["Si", 0.0, 0.1667, 0.1089], ["C", 0.1667, 0.6667, 0.1225], ["C", 0.3333, 0.0, 0.1225], ["C", 0.1667, 0.1667, 0.1225], ["C", 0.3333, 0.5, 0.1225], ["C", 0.5, 0.8333, 0.1225], ["C", 0.5, 0.3333, 0.1225], ["C", 0.6667, 0.6667, 0.1225], ["C", 0.8333, 0.0, 0.1225], ["C", 0.6667, 0.1667, 0.1225], ["C", 0.8333, 0.5, 0.1225], ["C", 0.0, 0.8333, 0.1225], ["C", 0.0, 0.3333, 0.1225], ["Si", 0.1667, 0.6667, 0.1634], ["Si", 0.3333, 0.0, 0.1634], ["Si", 0.1667, 0.1667, 0.1634], ["Si", 0.3333, 0.5, 0.1634], ["Si", 0.5, 0.8333, 0.1634], ["Si", 0.5, 0.3333, 0.1634], ["Si", 0.6667, 0.6667, 0.1634], ["Si", 0.8333, 0.0, 0.1634], ["Si", 0.6667, 0.1667, 0.1634], ["Si", 0.8333, 0.5, 0.1634], ["Si", 0.0, 0.8333, 0.1634], ["Si", 0.0, 0.3333, 0.1634], ["C", 1.0, 0.5, 0.1769], ["C", 0.1667, 0.8333, 0.1769], ["C", 0.0, 0.0, 0.1769], ["C", 0.1667, 0.3333, 0.1769], ["C", 0.3333, 0.6667, 0.1769], ["C", 0.3333, 0.1667, 0.1769], ["C", 0.5, 0.5, 0.1769], ["C", 0.6667, 0.8333, 0.1769], ["C", 0.5, 1.0, 0.1769], ["C", 0.6667, 0.3333, 0.1769], ["C", 0.8333, 0.6667, 0.1769], ["C", 0.8333, 0.1667, 0.1769], ["Si", 1.0, 0.5, 0.2178], ["Si", 0.1667, 0.8333, 0.2178], ["Si", 0.0, 0.0, 0.2178], ["Si", 0.1667, 0.3333, 0.2178], ["Si", 0.3333, 0.6667, 0.2178], ["Si", 0.3333, 0.1667, 0.2178], ["Si", 0.5, 0.5, 0.2178], ["Si", 0.6667, 0.8333, 0.2178], ["Si", 0.5, 1.0, 0.2178], ["Si", 0.6667, 0.3333, 0.2178], ["Si", 0.8333, 0.6667, 0.2178], ["Si", 0.8333, 0.1667, 0.2178], ["C", 0.1667, 0.6667, 0.2314], ["C", 0.3333, 0.0, 0.2314], ["C", 0.1667, 0.1667, 0.2314], ["C", 0.3333, 0.5, 0.2314], ["C", 0.5, 0.8333, 0.2314], ["C", 0.5, 0.3333, 0.2314], ["C", 0.6667, 0.6667, 0.2314], ["C", 0.8333, 0.0, 0.2314], ["C", 0.6667, 0.1667, 0.2314], ["C", 0.8333, 0.5, 0.2314], ["C", 0.0, 0.8333, 0.2314], ["C", 0.0, 0.3333, 0.2314], ["H", 0.1667, 0.6667, 0.2546], ["H", 0.3333, 0.0, 0.2546], ["H", 0.1667, 0.1667, 0.2546], ["H", 0.3333, 0.5, 0.2546], ["H", 0.5, 0.8333, 0.2546], ["H", 0.5, 0.3333, 0.2546], ["H", 0.6667, 0.6667, 0.2546], ["H", 0.8333, 0.0, 0.2546], ["H", 0.6667, 0.1667, 0.2546], ["H", 0.8333, 0.5, 0.2546], ["H", 0.0, 0.8333, 0.2546], ["H", 0.0, 0.3333, 0.2546], ["O", 0.1569, 0.3142, 0.9639], ["O", 0.424, 0.7229, 0.7489], ["Ta", 0.409, 0.2758, 0.7138], ["O", 0.7339, 0.7971, 0.9067], ["Ta", 0.5995, 0.2086, 0.7679], ["O", 0.7309, 0.9501, 0.702], ["O", 0.6934, 0.341, 0.9655], ["O", 0.2079, 0.5355, 0.6791], ["O", 0.2741, 0.3413, 0.6923], ["O", 0.0195, 0.9907, 0.7899], ["O", 0.2322, 0.5817, 0.8897], ["Ta", 0.2359, 0.7041, 0.6596], ["O", 0.6105, 0.1071, 0.801], ["O", 0.5755, 0.3526, 0.783], ["Ta", 0.884, 0.6335, 0.8411], ["O", 0.5493, 0.2431, 0.7273], ["O", 0.8348, 0.6687, 0.6278], ["O", 0.94, 0.0262, 0.742], ["O", 0.5274, 0.5107, 0.6265], ["Ta", 0.3541, 0.4846, 0.8852], ["O", 0.0016, 0.0165, 0.9644], ["O", 0.9832, 0.4862, 0.6289], ["Dy", 0.3863, 0.58, 0.7126], ["O", 0.6537, 0.1823, 0.6726], ["O", 0.9428, 0.1837, 0.7948], ["O", 0.3465, 0.172, 0.6266], ["Ta", 0.4764, 0.1734, 0.6549], ["O", 0.4698, 0.3942, 0.8769], ["O", 0.9469, 0.3429, 0.6844], ["Ta", 0.601, 0.3288, 0.8864], ["O", 0.2461, 0.4362, 0.8475], ["Dy", 0.7145, 0.1366, 0.8413], ["Ta", 0.6916, 0.8305, 0.8687], ["Dy", 0.2649, 0.6694, 0.8409], ["O", 0.1806, 0.0635, 0.9179], ["O", 0.7012, 0.9794, 0.7653], ["Ta", 0.0935, 0.342, 0.8178], ["O", 0.5014, 0.6859, 0.8625], ["Ta", 0.0893, 0.1628, 0.9356], ["O", 0.5202, 0.36, 0.6737], ["Ta", 0.6412, 0.6545, 0.9385], ["O", 0.7636, 0.9562, 0.8314], ["Ta", 0.8259, 0.3567, 0.6561], ["O", 0.9893, 0.5615, 0.9126], ["O", 0.2239, 0.2972, 0.7962], ["Dy", 0.6326, 0.9585, 0.6605], ["O", 0.7033, 0.7536, 0.7895], ["O", 0.4924, 0.0179, 0.629], ["O", 0.2613, 0.1633, 0.7418], ["O", 0.6594, 0.3298, 0.627], ["Ta", 0.8316, 0.4842, 0.9391], ["Dy", 0.0072, 0.3729, 0.8933], ["O", 0.4852, 0.4601, 0.7323], ["O", 0.2031, 0.3307, 0.9058], ["Ta", 0.8267, 0.9506, 0.7923], ["O", 0.9904, 0.1344, 0.6842], ["O", 0.7851, 0.2879, 0.7538], ["O", 0.9488, 0.2937, 0.8495], ["O", 0.4956, 0.0185, 0.963], ["O", 0.6689, 0.8122, 0.9638], ["O", 0.8201, 0.1802, 0.6302], ["Ta", 0.0049, 0.8277, 0.6558], ["O", 0.0753, 0.713, 0.6751], ["O", 0.8215, 0.7624, 0.8535], ["O", 0.9953, 0.5176, 0.9653], ["O", 0.5489, 0.6277, 0.6805], ["O", 0.3399, 0.8984, 0.913], ["Ta", 0.6504, 0.5649, 0.659], ["O", 0.3201, 0.6695, 0.6265], ["O", 0.326, 0.1629, 0.9665], ["O", 0.8187, 0.6474, 0.9629], ["O", 0.4195, 0.8106, 0.8099], ["Dy", 0.6937, 0.575, 0.7668], ["O", 0.4025, 0.8274, 0.6784], ["O", 0.6618, 0.8345, 0.6283], ["O", 0.6943, 0.5184, 0.9172], ["Dy", 0.6781, 0.0854, 0.9294], ["O", 0.0922, 0.3028, 0.7423], ["Dy", 0.2107, 0.689, 0.9322], ["O", 0.1639, 0.8209, 0.6282], ["O", 0.0159, 0.9748, 0.6288], ["O", 0.7724, 0.3115, 0.9113], ["O", 0.1906, 0.8549, 0.9626], ["O", 0.3302, 0.6598, 0.9645], ["Ta", 0.8725, 0.8937, 0.7093], ["O", 0.4689, 0.5928, 0.9173], ["O", 0.9344, 0.1551, 0.9154], ["O", 0.0535, 0.9371, 0.6896], ["Ta", 0.4948, 0.8796, 0.7735], ["O", 0.7875, 0.4928, 0.6722], ["O", 0.0767, 0.6961, 0.8474], ["Ta", 0.1149, 0.3131, 0.6706], ["O", 0.8438, 0.5974, 0.8029], ["O", 0.8175, 0.1551, 0.9651], ["Dy", 0.868, 0.1848, 0.726], ["O", 0.772, 0.4592, 0.8618], ["O", 0.8027, 0.7306, 0.731], ["Ta", 0.122, 0.1743, 0.7648], ["O", 0.4963, 0.1947, 0.9178], ["O", 0.1543, 0.3205, 0.6302], ["O", 0.1259, 0.5156, 0.8061], ["O", 0.6751, 0.9929, 0.8812], ["O", 0.5588, 0.1818, 0.8619], ["O", 0.3517, 0.0993, 0.6849], ["Ta", 0.3296, 0.0376, 0.9356], ["O", 0.5192, 0.5094, 0.9657], ["O", 0.4404, 0.0036, 0.7572], ["O", 0.814, 0.7622, 0.6728]]}, "definitions": "The barrier for holes is the channel's valence edge less the insulator's, and that for electrons is the insulator's conduction edge less the channel's. By our own rule, the glass's valence edge passes over one filled level for every 20 anions, which in oxides usually puts it 0.2 to 0.7 eV under the highest, and with nitrogen can put it further. Its conduction edge passes over up to as many empty levels that are spread over fewer than ten atoms.", "run_times": ["r²SCAN and HSE06 on the channel's crystal in our DFT code (8 atoms): 8 s on 16 vCPUs (Intel Xeon).", "melt, quench and vibrations of the glass with PET-MAD, 6 runs (96 atoms): 2,187 to 2,338 s each on 4 vCPUs (AMD EPYC).", "r²SCAN relaxation of the glass in our DFT code, 6 runs (96 atoms): 128 to 1,449 s each on 16 vCPUs (AMD EPYC, Intel Xeon).", "levels of the glass in our DFT code, once with HSE06 and twice with dielectric-dependent PBE0, 6 runs (96 atoms): 197 to 603 s each on 16 vCPUs (AMD EPYC, Intel Xeon).", "melt and quench of the insulator on the channel with PET-MAD, 10 runs (276 atoms): 785 to 4,200 s each on 16 vCPUs (AMD EPYC, Intel Xeon).", "r²SCAN relaxation of the stack in our DFT code, 10 runs (372 atoms): 225 to 740 s each on 16 vCPUs (Intel Xeon)."]}